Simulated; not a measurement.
{"formula": "Tb2Co2Al", "space_group": "Immm", "property": "electron–phonon coupling and superconductivity", "method": {"name": "An attempt at harmonic phonons and their coupling to the electrons by linear response in r²SCAN, without spin–orbit coupling, and then at the isotropic Eliashberg equations, with an assumed μ* of 0.13, the conventional value (arXiv:cond-mat/9604124), which we take at the phonons' root mean square energy", "program": "our DFT code", "known_error": "In our tests on 39 superconductors it gave 0.3 to 5.5 times the measured transition temperature, and typically 1.3 times, on 20 its λ was typically 1.5 times the value inferred from experiment, and a few metals that hardly superconduct, or don't, got transitions of up to 12 K, but no crystal in those tests has 4f moments."}, "notes": ["Spin fluctuations are left out, and if they are strong here they would lower the transition, or remove it. The 4f moments of Tb, which would break the pairs and could remove any transition, are left out.", "The remaining notes are on the crystal's structure and ground state.", "Tb is calculated as trivalent, with its 4f electrons held in the core, so their moment and levels are left out. Its PAW file is pslibrary's, regenerated with an added f projector that was set by agreement with VASP.", "r²SCAN puts the magnetic metals Cr, Fe and Co too low in energy beside many of their compounds, so one that has been made can seem unstable, most of all where that element is among its competing phases.", "r²SCAN can give a metal moments that are too large, or that the real one lacks, and can choose the wrong order."], "caution": "Some of these results are doubtful; see the notes after them.", "structure": {"cell": {"a": 4.12, "b": 5.332, "c": 8.542}, "sites": [["Tb", "4i", 0, 0, 0.2951], ["Co", "4g", 0, 0.2876, 0], ["Al", "2b", 0, 0.5, 0.5]], "relaxed_in": "r²SCAN", "starting_structure": "a calculated one from the Materials Project"}, "values": {"electron_phonon_coupling_lambda": null, "superconducting_temperature_without_4f_moments_K": null}, "ground_state": {"method": "r²SCAN", "program": "our DFT code", "energy_above_hull_meV_per_atom": 12, "magnetic_order_without_4f_moments": "antiferromagnetic"}, "notes_on_the_results": {"notes": ["No value is given. The ground state has moments, which a run in PBEsol didn't keep, and this calculation is of the crystal without them.", "The run's numbers follow all the same. They may be far off.", "Our DFT code relaxed the crystal again in r²SCAN, where its volume is 2.7% smaller and its cell's proportions change by 4%. Linear response gave its harmonic phonons and their coupling to the electrons, on a mesh that stands for a supercell 12 Å wide. The electrons' smearing of 0.4 eV, with which the phonons were calculated, can hide a weak charge-density wave. For the sums over the Fermi surface, the phonons and their coupling were interpolated onto a much denser mesh.", "Coupling: λ = 0.68, with 0.81 states per eV per atom at r²SCAN's Fermi level. The phonons that couple have a logarithmic mean of 13.5 meV and a root mean square of 16.3 meV, so λ⟨ω²⟩ = 180 meV². That product goes inversely as the mass of the atoms that move, so it weighs light atoms most, and compares the strength of scattering only between crystals of like masses. The highest phonon is 35.8 meV.", "Phonons under 14.7 meV give half of λ. By wavevector, the 33% of the zone that couples most strongly gives half. The three lowest of the 15 branches give 26%. By the atoms that move, Tb gives 0.30, Co gives 0.33 and Al gives 0.05.", "Transition: the isotropic Eliashberg equations give 3.5 K with an assumed repulsion of μ* = 0.13 at the phonons' root mean square energy, 4.8 K with 0.10 and 2.4 K with 0.16. McMillan's formula gives 3.8 K, and Allen and Dynes's 3.9 K.", "The anisotropic equations, which let the gap vary over the Fermi surface as it can in a clean crystal, and follow the density of states away from the Fermi level, give 4.0 K. At a quarter of that temperature, the middle 90% of the states at the Fermi level have gaps of 0.38 to 0.76 meV, a spread of 65% of their mean.", "The coupling makes the electrons 1 + λ = 1.68 times as heavy, and with that their heat capacity over the temperature is γ = 16.00 mJ/(mol K²) per formula unit. The bands alone give a plasma energy of E = 3.1 eV and a Fermi speed of v = 0.29 × 10⁶ m/s, in the mean over directions. Without defects, the London penetration depth is then ħc√(1 + λ)/E = 82 nm. Mitrović's fit gives a superconducting gap of Δ = 0.535 meV for the isotropic transition, and so a coherence length of ħv/(πΔ(1 + λ)) = 68 nm.", "With an eighth of the points on the mesh for the Fermi surface, λ comes out within 1%, and the transition within 0.1 K. The full mesh's density of states is within 3% of the converged one. The phonons' own mesh wasn't refined. At q = (0, 0.5, 0.5) and q = (0.5, 0, 0.5) in the reciprocal axes of the cell that is given, where a distortion would double the primitive cell, the phonons are merely interpolated, so an instability there could be missed.", "The remaining notes are on the crystal's structure and ground state.", "In its magnetic order, a distortion strains the crystal by up to 0.4% and shifts atoms by up to 0.02 Å, which is averaged out in the structure that is given."]}, "run_times": {"this_property": ["Our DFT code, r²SCAN single point, 2 runs (5 atoms): 4 s (120 k-points) and 18 s (1,152 k-points) on 4 vCPUs (Intel Xeon).", "Our DFT code, r²SCAN relaxation (5 atoms, 480 k-points, 7 steps): 18 s on 4 vCPUs (Intel Xeon).", "Our DFT code, r²SCAN DFPT electron–phonon coupling with its ground state, Boltzmann resistivity and Eliashberg equations (5 atoms, 432 k-points, 16-point q-mesh, 8,192-point fine k- and q-mesh): 17 min on 60 vCPUs (Intel Xeon).", "Together these used 17 vCPU-hours."]}}